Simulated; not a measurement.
{"formula": "ZnIn2SnO6", "space_group": "R3", "property": "surface energy and band edges", "of": {"face": "(0 0 0 1)", "terminations": ["In, with 3 O at 0.81 Å and Sn at 1.75 Å beneath it as cut", "Zn, with 3 O at 0.80 Å beneath it as cut"]}, "method": {"name": "r²SCAN on a slab", "program": "dft"}, "notes": ["The cut breaks 11.9 In–O (2.26 Å) and 11.9 Zn–O (2.31 Å) bonds per nm², for the two new faces together.", "The slab's two sides differ, so its energy and stress are their means, and any pair of numbers is in the order of the terminations.", "The slab is bare and stoichiometric. A learned potential (PET-OMat) chose its cut.", "The values leave out spin–orbit coupling.", "The remaining notes are on the crystal's structure and ground state.", "The gap of an oxide of Zn, Cd, In or tetravalent Sn in r²SCAN is often half the real one."], "caution": "Some of these results are doubtful; see the notes after them.", "structure": {"cell": {"a": 5.398, "c": 14.326}, "sites": [["Zn", "3a", 0, 0, 0], ["In", "3a", 0, 0, 0.2199], ["In", "3a", 0, 0, 0.7235], ["Sn", "3a", 0, 0, 0.5121], ["O", "9b", 0.012, 0.7118, 0.6112], ["O", "9b", 0.0198, 0.3137, 0.1135]], "relaxed_in": "r²SCAN", "starting_structure": "a calculated one from the Alexandria database", "slab": {"atoms": 50, "thickness_A": 23.9, "surface_cell": {"a": 5.4, "b": 5.4, "gamma": 120.0}}}, "values": {"mean_surface_energy_J_per_m2": null, "ionisation_energy_eV": null, "electron_affinity_eV": null}, "ground_state": {"method": "r²SCAN", "program": "dft", "energy_above_hull_meV_per_atom": 40, "magnetic_order": "none"}, "notes_on_the_results": {"notes": ["As cut, the slab has an electric field inside, from a polar cut or from charge that passes between its sides, and it wasn't relaxed. Another termination of this face needn't have one. Such a field tilts a slab's levels, and makes its energy depend on its thickness. So its figures are unreliable, and none is given as a value."], "on_the_method": {"known_error": "None applies, since it gives no value."}}, "run_times": {"this_property": ["The learned potential PET-OMat, first guess at the structure, which DFT may not use (10 atoms): 8 s on 4 vCPUs (AMD EPYC).", "The learned potential PET-OMat, screening and relaxations of candidate slabs, 6 runs (at most 128 atoms): from 1.8 min (1 face) to 5.2 min (14 faces) on 16 vCPUs, summing to 17 min.", "r²SCAN single point, 15 runs: from 13 s (50 atoms, 16 k-points, cell with vacuum) to 4.8 min (90 atoms, 55 k-points, cell with vacuum) on 16 vCPUs (AMD EPYC), summing to 17 min.", "r²SCAN single point, 5 runs: from 12 s (10 atoms, 96 k-points) to 38 s (40 atoms, 6 k-points, cell with vacuum) on 4 vCPUs (AMD EPYC), summing to 89 s.", "r²SCAN single point, 3 runs (10 atoms): from 9 s (112 k-points) to 78 s (1,694 k-points) on 4 vCPUs (AMD EPYC), summing to 96 s.", "r²SCAN relaxation in a fixed cell, 2 runs (9 k-points, cell with vacuum): 22 s (40 atoms, 5 steps) and 39 s (60 atoms, 6 steps) on 16 vCPUs (AMD EPYC).", "r²SCAN single point with band energies (60 atoms, 12 k-points, bands at 29 k-points, cell with vacuum): 71 s on 16 vCPUs (AMD EPYC).", "r²SCAN single point with band energies, 2 runs (10 atoms, bands at 1 k-point): 6 s (4×4×4 k-mesh) and 7 s (98 k-points) on 4 vCPUs (AMD EPYC).", "HSE06 single point with band energies (10 atoms, 98 k-points, bands at 2 k-points): 14 s on 16 vCPUs (AMD EPYC).", "HSE06 single point (40 atoms, 6 k-points, cell with vacuum): 59 s on 16 vCPUs (AMD EPYC).", "Together these used 10 vCPU-hours.", "These runs were for 6 cuts of its faces together."]}}